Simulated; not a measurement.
{"formula": "Cu2CdSnSe4", "space_group": "I-42m", "property": "point defect", "of": {"defect": "Cd vacancy"}, "method": {"name": "HSE06 supercell at one k-point, with the atoms held where r²SCAN left them after a search in PBEsol, and corrected for its size", "program": "VASP 6.6.1, with our DFT code for the band gap and the permittivities, our DFT code for the step to the valence-band top, and pydefect 0.10.1 for the correction", "known_error": "This sort of defect wasn't checked systematically, but donors' levels deeper than 0.1 eV were 0.3 eV from measured ones on average, and anion vacancies' 0.5 eV; those tests had no host whose gap r²SCAN closes. Any check of this hybrid's levels against measurement, here or in the notes, used r²SCAN's step from the supercell's highest filled level to the valence-band top. None was repeated with the hybrid's own step, which is used here. That step is calculated in our DFT code, and is taken to be the same in VASP."}, "notes": ["Charges from +2 to −2 were calculated, in a supercell of 48 atoms whose images lie 10.9 Å apart. There, at one mean-value k-point, away from Γ, VASP relaxed 15 defect structures with PBEsol, and then, with r²SCAN, the best at each charge that the defect held. A relaxation stops, often at its first step in the second functional, once it is predicted to gain under 4 meV more in the first or 8 meV in the second, and that gain is counted. One that runs out of steps may have up to 50 meV left. The size correction (after Kumagai and Oba) uses a static permittivity of 17.0 to 19.5 by axis, from our DFT code's perturbation theory with r²SCAN. That functional gives this crystal next to no gap, so the permittivity is a rough one, from a coarse k-mesh that avoids the points of high symmetry.", "At a charge of 0 or above, the vacancy's holes can bond the anions around it in many ways. So further starting structures brought those anions together, or moved one towards the empty site. The most promising new structures, if any, were also relaxed in r²SCAN, and count where it finds them clearly lower. A still lower one isn't ruled out.", "The values leave out spin–orbit coupling.", "The remaining notes are on the crystal's structure and ground state.", "r²SCAN puts Cu's and Ag's filled d levels too high, so such a compound's gap is typically 0.6 to 1.1 eV too narrow, and can close."], "caution": "Some of these results are doubtful; see the notes after them.", "values": {"host_band_gap_eV": 0.61, "stable_charges": [0, -1, -2], "further_charges_may_be_stable": true, "transition_levels": [{"charges": "0/-1", "above_valence_band_eV": null, "below_conduction_band_eV": null}, {"charges": "-1/-2", "above_valence_band_eV": null, "below_conduction_band_eV": null}]}, "structure": {"cell": {"a": 5.853, "c": 11.467}, "sites": [["Cu", "4d", 0, 0.5, 0.25], ["Cd", "2a", 0, 0, 0], ["Sn", "2b", 0, 0, 0.5], ["Se", "8i", 0.2441, 0.2441, 0.3595]], "relaxed_in": "r²SCAN", "starting_structure": "a measured one from the Crystallography Open Database"}, "ground_state": {"method": "r²SCAN", "program": "our DFT code", "energy_above_hull_meV_per_atom": 7, "magnetic_order": "none"}, "notes_on_the_results": {"notes": ["VASP then ran HSE06 on two of the defect's structures and on the perfect cell, with the atoms held. Those are the states that were stable in r²SCAN or might become so, and the hybrid hasn't tested any other charge. The valence-band top is the perfect cell's highest level, moved by HSE06's own step from its k-point to the true top, and the gap of 0.6 eV is HSE06's by our DFT code. The step from the perfect cell's highest filled level to the valence-band top is 0.17 eV, by two HSE06 runs in our DFT code on r²SCAN's structures: the perfect supercell at its one k-point, and the crystal's own cell on a k-mesh. Having only one k-point shifts that level, usually downwards through the exact exchange, and counting the step from it cancels that error.", "A carrier is widely spread in the hybrid. In so small a cell its exchange with itself and the size correction then make its level too deep, so that isn't settled. In our tests such acceptors came out 0.15 to 0.35 eV deeper than measured.", "As the Fermi level rises through the gap, the defect's charge goes from 0 to −1, then −2. (0/−1) isn't settled: at a charge of 0, a further hole may well be held like the one before it, but this method can't show by how much. (−1/−2) isn't settled, and came out 0.30 eV above the valence-band top and 0.31 eV below the conduction-band bottom. It isn't known whether the defect can turn positive.", "Counting from the valence-band top, the study from r²SCAN's energies, in the same gap, has (0/−1) shallow, about 0.036 eV from the valence-band top by a hydrogen-like model; (−1/−2) shallow, about 0.14 eV from the valence-band top by a hydrogen-like model.", "At a charge of −2, its 4 nearest Se (at first 2.66 Å away) move about 0.2 Å inwards. At a charge of −1, with one unpaired electron, its 4 nearest Se (at first 2.66 Å away) move about 0.2 Å inwards.", "At a charge of −1 a carrier has a wide orbital, which in so small a cell gains up to 0.11 eV too much by exchange with itself, so it may be bound that much less.", "The study in r²SCAN has these doubts, which the hybrid hasn't tested. With the Fermi level at the conduction-band bottom, Cu on Cd's site and a distant vacancy of Cu together cost 0.5 eV less, so there this vacancy may turn into such a pair.", "Separate calculations, on this crystal or similar ones, suggest that, at a charge of 0, −1 or −2, the vacancy may have a lower structure than this search found, in which an atom of another element has left its own site for the empty one. So a level may be off by some tenths of an eV. The values and notes are for the structures that were found, which may persist behind a barrier that wasn't calculated."]}, "run_times": {"this_property": ["Our DFT code, r²SCAN single point (8 atoms, 75 k-points): 9 s on 4 vCPUs (AMD EPYC).", "Our DFT code, HSE06 single point with band energies, 2 runs (8 atoms, 75 k-points): 44 s (bands at 2 k-points) and 60 s (bands at 3 k-points) on 16 vCPUs (AMD EPYC).", "Our DFT code, HSE06 single point (8 atoms, 75 k-points): 31 s on 16 vCPUs (AMD EPYC).", "Our DFT code, r²SCAN single point with band energies (8 atoms, 5×5×5 k-mesh, bands at 4 k-points): 32 s on 4 vCPUs (Intel Xeon).", "Our DFT code, r²SCAN DFPT permittivity and Born charges with their ground state (8 atoms, 75 k-points): 49 min on 4 vCPUs (Intel Xeon).", "Our DFT code, r²SCAN DFPT Γ-point phonons with their ground state (8 atoms, 75 k-points): 12 min on 16 vCPUs (AMD EPYC).", "pydefect, finite-size charge corrections, 13 runs: 2 to 3 s each on 4 vCPUs, summing to 35 s.", "Our DFT code, HSE06 single point of the perfect supercell for the step to the valence-band top (48 atoms, 1 k-point): 50 s on 16 vCPUs (Intel Xeon).", "Our DFT code, HSE06 single point with band edges for the step to the valence-band top (8 atoms, 125 k-points): 50 s on 16 vCPUs (Intel Xeon).", "Its runs, timed or not, include those on the perfect crystal, and the semilocal search for the defect's structures."]}}